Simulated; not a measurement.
{"formula": "MnICl3", "space_group": "P2_1/c", "property": "magnetic ground state among collinear orders", "method": {"name": "r²SCAN+U+rVV10 (U = 1.7 eV on Mn)", "program": "dft", "known_error": "On oxides and halides with a U in our tests, it told rightly whether a magnet has a net moment or is an antiferromagnet in 158 of 184, missed measured ordered moments by 0.3 μB on average, and gave an order to 10 of 11 that really have none. Its competing phases and elements may have used any of our builds. Put on one zero, their energies agreed within 0.13 meV per atom in nine of ten, but about one magnetic run in fifty ended in another state."}, "notes": ["The moments are spins alone, and a site's is that within a sphere whose radius is about 0.4 of its atom's shortest bond.", "A label such as Cl2 counts that element's sites, in the structure's order.", "The values with spin–orbit coupling rest on a further run, with no atom moved and the spins started along c. All the others leave it out."], "caution": "Some of these results are doubtful; see the notes after them.", "structure": {"cell": {"a": 10.352, "b": 6.024, "c": 9.507, "beta": 112.55}, "sites": [["Mn", "4e", 0.0626, 0.2445, 0.1084], ["I", "4e", 0.4332, 0.6826, 0.9292], ["Cl", "4e", 0.0602, 0.4438, 0.859], ["Cl", "4e", 0.1562, 0.5773, 0.542], ["Cl", "4e", 0.278, 0.1192, 0.7425]], "relaxed_in": "r²SCAN+U+rVV10 (U = 1.7 eV on Mn)", "starting_structure": "a calculated one from the Alexandria database"}, "values": {"magnetic_order": "antiferromagnetic", "kind_of_order_is_decided_in_this_method": false, "net_moment_μB_per_formula_unit": 0.0, "site_moments_μB": {"Mn": [3.91, -3.91], "I": [0.08, -0.08], "Cl2": [0.07, -0.07], "Cl3": [0.05, -0.05]}, "with_spin_orbit": {"sizes_of_spin_moments_μB": {"Mn": 3.93}}, "without_it_on_the_same_k_points": {"sizes_of_spin_moments_μB": {"Mn": 3.91}}, "list_of_orders": [{"order": "the ground state's order (spins opposed in none of the Mn–Mn pairs at 3.55 Å, all at 4.57 Å and all at 8.87 Å)", "energy_meV_per_magnetic_atom": -0.7}, {"order": "parallel spins", "energy_meV_per_magnetic_atom": 0}, {"order": "spins opposed in none of the Mn–Mn pairs at 3.55 Å, all at 4.57 Å and none at 8.87 Å", "energy_meV_per_magnetic_atom": 7.1}, {"order": "spins opposed in half of the Mn–Mn pairs at 3.55 Å, half at 4.57 Å and half at 8.87 Å", "energy_meV_per_magnetic_atom": 8.5}, {"order": "spins opposed in all of the Mn–Mn pairs at 3.55 Å, none at 4.57 Å and all at 8.87 Å", "energy_meV_per_magnetic_atom": 11.2}]}, "ground_state": {"method": "r²SCAN+U+rVV10", "program": "dft", "energy_above_hull_meV_per_atom": 94}, "notes_on_the_results": {"notes": ["By their coarse meshes of k-points, the list's energies can be several meV off.", "The crystal's relaxation moved far from the starting structure.", "The magnetic order is undecided, since the lowest states are too close to rank with confidence. One of them has a net moment of 4.0 μB per formula unit, and the values are for another. Spins are parallel out to 3.65 Å, and opposed in all of the Mn–Mn pairs at 4.55 Å and in all at 4.75 Å. The spins form (001) layers 1.9 to 2.5 Å apart, two up and two down.", "This is the lowest state found from 18 collinear starts. The list's distances and energies, per Mn, are from rougher runs with fewer k-points, on the structure relaxed from parallel spins. With the two compared states relaxed and with the full k-points, this state lies 1.8 meV per Mn below parallel spins. The list leaves out further states, from +9.4 up.", "The electrons with a U may settle in several states, and this is the lowest that a search found in this cell.", "The crystal comes out as a metal with its U, which suits insulators: a U favours moments, and an order of charges or orbitals that would open a gap can be missed.", "Spin–orbit coupling takes the ground state's density of states at the Fermi level from 0.28 to 0.37 per eV per atom."]}}